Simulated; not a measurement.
{"material": "amorphous Si₃N₄", "defect": "interstitial Pt", "method": "These results are calculated by density functional theory, in the hybrid HSE06 unless a key names another functional. The film is modelled by 6 periodic cells, with no surface, which were chosen from 32 for a low energy, a wide gap and few dangling bonds. First learned NEP potentials quenched them from the melt at about 20 K/ps and a chosen density, with springs against gas molecules, and the learned PET-MAD-S 1.6 annealed those. r²SCAN then aged each by keeping whichever of over 100 local disturbances lowered it, and r²SCAN+rVV10 relaxed it to zero stress. Plain r²SCAN then relaxed its atoms once more. Each site is a random hollow of a cell. The film only relaxes about the defect, and isn't melted or annealed with it, so an impurity that was there during growth may be bonded otherwise. The search can move the defect by a bond or more, and to another place at each charge. Our plane-wave PAW DFT code relaxed each charge at fixed volume and spin, first in r²SCAN (500 eV) from distorted starts and from the neighbouring charges' structures, and then in HSE06 (450 eV) from the best of those, at Γ. Spin–orbit coupling and zero-point motion are left out. Charged cells have Kumagai and Oba's correction, and vertical levels that of Gake et al., both in our own code, with the film's dielectric constants from perturbation theory in r²SCAN, at Γ in one to three of its cells.", "known_error": "In our tests, mostly on vacancies, H and main-group guests in oxides and nitrides, a site's thermodynamic level in HSE06 moved by 0.05 eV in VASP at the same structures (root mean square), by 0.2 in a cell four times as large, and by 0.2 with 60% more starts, which moved a mean of six sites by 0.1. Most hardly moved, and a few by 1 eV or more. Those starts moved HSE06's vertical levels by 0.4 eV, and formation energies in both HSE06 and r²SCAN by 0.2, apart from two sites in Si₃N₄. Where we compared them, HSE06's gaps of such cells lay from about 1.5 eV under measured ones (SiO₂ and AlN) to about 1 over (Nb₂O₅), so whether a level near an edge is in a real film's gap isn't settled.", "check_against_measurements": "We found no measured level of an identified defect in an amorphous nitride. In HSE06, eleven vertical levels in amorphous oxides were 0.9 eV from measured absorption, photoemission and detrapping energies (root mean square), which misses our bar of 0.6, though an absorption also has the attraction that these leave out. The error in a change was 1.2 eV, against 2.1 for predicting none. HSE06's thermodynamic levels in two silicate glasses failed against redox potentials in melts: under 80% of pairs were in order, and changes were worse than predicting none. A melt compensates each charge and these cells don't, and the errors follow the defect's charge, by about 1 eV for each unit.", "definitions": "A level is the Fermi level at which two relaxed charges are equal in energy, whatever barrier lies between them. A vertical level keeps the atoms of its first charge, and has no attraction between electron and hole. Each method's edges are its own highest filled and lowest empty levels of the same cell with nothing added. They can be tail states, and they and the film's own traps can lie on the miscoordinated atoms that a fast quench leaves. U is the level at which a charge gains an electron less that at which it loses one. It is given only at sites where every carrier is on or beside the defect, and the spin on the Pt changes in both steps with no bond between anions made or broken, so its mean needn't be the difference of the mean levels. A carrier counts as spread if under about half of it lies in a sphere of 15 atoms' volume. So small a cell can't hold a shallow, hydrogen-like state. A state with no unpaired electron is spin-restricted. Each method has its own state of each charge, which is the lowest that it found, except that one with a spread carrier has to be 0.7 eV lower to count, and one with a carrier trapped elsewhere 0.5 eV. Charges that weren't tried can be lower, as the film itself can trap further carriers. A bond is any contact within 0.45 Å of the covalent radii's sum that no third atom bridges at over 80°. Formation energies have the Fermi level at the method's own valence edge, and exchange atoms with fcc Pt. They leave out what the glass itself gained, where undoing the defect shows a gain. If the Pt held all the change, its formal valence would be the charge. An atom's spin or share is that in its Voronoi cell.", "charges_tried": ["+3", "+2", "+1", "0", "−1"], "charges_left_out_as_too_large_for_the_cell": ["+4"], "site": "5 of 6", "place_angstrom": [1.45, 9.64, 3.29], "the_host_cells_atoms_by_number_of_bonds_in_r2scan": {"N": {"3": 62, "4": 2}, "Si": {"4": 46, "5": 2}}, "structure_before_relaxing_made_from_the_r2scan_host": {"lattice_angstrom": [[10.525, -0.231, 0.111], [-0.231, 10.888, -0.115], [0.111, -0.115, 10.634]], "positions_angstrom": {"N1": [6.14, 2.13, 5.63], "N2": [4.15, 8.65, 9.41], "N3": [0.0, 9.87, 6.11], "N4": [9.1, 1.1, 1.69], "N5": [2.66, 4.14, 2.03], "N6": [0.7, 3.73, 5.88], "N7": [0.6, 5.98, 2.21], "N8": [2.1, 9.37, 7.78], "N9": [10.3, 8.04, 4.06], "N10": [5.44, 8.87, 4.57], "N11": [0.12, 5.37, 7.87], "N12": [2.52, 6.54, 8.42], "N13": [10.25, 6.74, 10.46], "N14": [2.95, 8.1, 3.12], "N15": [2.86, 10.4, 5.28], "N16": [4.92, 2.4, 8.09], "N17": [0.61, 7.28, 6.35], "N18": [9.26, -0.08, 9.71], "N19": [9.66, 2.34, 9.97], "N20": [4.09, 3.38, 10.2], "N21": [3.01, 10.22, 1.38], "N22": [3.93, 6.18, 0.25], "N23": [1.98, 7.76, 0.43], "N24": [7.97, 9.68, 3.12], "N25": [8.22, 8.2, 5.68], "N26": [0.35, 0.19, 3.72], "N27": [6.12, 10.61, 1.55], "N28": [1.26, 1.12, 6.49], "N29": [5.15, 4.62, 6.05], "N30": [10.47, 2.83, 3.38], "N31": [7.03, 5.16, 3.85], "N32": [1.1, 1.26, 0.99], "N33": [8.49, 5.02, 9.68], "N34": [3.44, 2.35, 5.84], "N35": [2.41, 1.85, 3.49], "N36": [1.78, 5.57, 4.56], "N37": [8.13, 8.81, 0.47], "N38": [6.83, 9.54, 8.66], "N39": [6.42, 5.4, 0.99], "N40": [5.69, 7.95, 1.97], "N41": [5.95, 7.3, 7.39], "N42": [8.55, 3.98, 1.61], "N43": [3.24, 7.78, 5.89], "N44": [8.38, 3.35, 5.62], "N45": [6.32, 7.19, 10.03], "N46": [8.67, 6.76, 2.26], "N47": [4.72, 10.14, 7.23], "N48": [7.15, 2.58, 10.06], "N49": [4.84, 0.74, 3.73], "N50": [4.03, 1.66, 1.36], "N51": [7.44, 1.88, 3.26], "N52": [3.21, 0.65, 9.47], "N53": [7.64, 5.71, 6.67], "N54": [7.04, 10.66, 5.75], "N55": [5.97, 4.81, 8.76], "N56": [2.23, 3.36, 8.13], "N57": [9.67, 5.49, 4.77], "N58": [7.55, 1.21, 7.78], "N59": [4.93, 3.42, 3.47], "N60": [4.44, 6.27, 3.86], "N61": [1.66, 4.91, 10.36], "N62": [8.75, 7.65, 8.43], "N63": [0.15, 9.09, 1.59], "N64": [9.34, 1.27, 5.51], "Si65": [6.0, 5.54, 7.22], "Si66": [1.6, 10.38, 6.49], "Si67": [8.34, 9.19, 9.41], "Si68": [9.95, 9.41, 3.14], "Si69": [3.11, 4.68, 0.42], "Si70": [2.07, 8.8, 1.75], "Si71": [3.39, 1.04, 4.69], "Si72": [2.76, 0.76, 0.57], "Si73": [5.68, 3.25, 9.38], "Si74": [6.94, 5.61, 9.91], "Si75": [6.44, 10.62, 7.35], "Si76": [1.4, 4.75, 3.05], "Si77": [4.68, 0.23, 2.08], "Si78": [8.56, 3.54, 10.53], "Si79": [7.62, 5.35, 2.2], "Si80": [7.73, 0.42, 2.46], "Si81": [8.31, 1.43, 9.26], "Si82": [0.03, 0.45, 5.46], "Si83": [3.52, 10.02, 8.53], "Si84": [10.05, 1.04, 0.24], "Si85": [0.92, 6.4, 0.55], "Si86": [4.72, 7.88, 3.34], "Si87": [3.43, 2.38, 8.95], "Si88": [5.4, 6.75, 0.8], "Si89": [5.9, 2.08, 3.99], "Si90": [7.67, 7.37, 7.05], "Si91": [4.92, 2.91, 6.47], "Si92": [7.75, 1.63, 6.09], "Si93": [7.14, 9.31, 4.81], "Si94": [3.21, 7.25, 9.87], "Si95": [9.61, 6.15, 8.97], "Si96": [9.91, 2.84, 5.18], "Si97": [3.59, 2.8, 2.58], "Si98": [9.41, 7.81, 1.01], "Si99": [4.15, 9.3, 5.74], "Si100": [8.1, 4.95, 5.23], "Si101": [0.47, 5.53, 5.91], "Si102": [5.34, 4.91, 4.3], "Si103": [8.87, 2.61, 2.54], "Si104": [2.08, 7.7, 7.17], "Si105": [0.91, 1.52, 2.78], "Si106": [9.96, 6.51, 3.39], "Si107": [2.89, 6.87, 4.43], "Si108": [6.92, 9.07, 1.65], "Si109": [1.61, 4.97, 8.63], "Si110": [10.02, 8.13, 5.72], "Si111": [5.72, 8.21, 8.82], "Si112": [1.89, 2.71, 6.55], "Pt113": [1.45, 9.64, 3.29]}}, "gap_in_hse06_ev": 4.1, "gap_in_r2scan_ev": 3.12, "levels": [{"charges": "+3/+2", "above_valence_edge_in_hse06_ev": -0.15, "below_conduction_edge_in_hse06_ev": 4.25, "above_valence_edge_in_r2scan_ev": -0.53, "notes_on_hse06": ["Here it lies below the valence edge, so charge +3 is at best metastable."]}, {"charges": "+2/+1", "above_valence_edge_in_hse06_ev": 0.84, "below_conduction_edge_in_hse06_ev": 3.27, "above_valence_edge_in_r2scan_ev": -0.02}, {"charges": "+1/0", "above_valence_edge_in_hse06_ev": 1.07, "below_conduction_edge_in_hse06_ev": 3.04, "above_valence_edge_in_r2scan_ev": 0.47}, {"charges": "0/−1", "above_valence_edge_in_hse06_ev": 2.81, "below_conduction_edge_in_hse06_ev": 1.29, "above_valence_edge_in_r2scan_ev": 2.56, "notes_on_hse06": ["Here a carrier lies mainly on the film's atoms beyond the defect's first neighbours at charge −1, in a trap that the film has anyway or that the defect made."]}], "vertical_levels": [{"from_charge": "+3", "to_charge": "+2", "above_valence_edge_in_hse06_ev": 0.73, "below_conduction_edge_in_hse06_ev": 3.37}, {"from_charge": "+2", "to_charge": "+3", "above_valence_edge_in_hse06_ev": -0.93, "below_conduction_edge_in_hse06_ev": 5.03, "notes_on_hse06": ["Here it lies within the valence band."]}, {"from_charge": "+1", "to_charge": "+2", "above_valence_edge_in_hse06_ev": -0.28, "below_conduction_edge_in_hse06_ev": 4.38, "notes_on_hse06": ["Here it lies within the valence band."]}, {"from_charge": "+1", "to_charge": "0", "above_valence_edge_in_hse06_ev": 2.03, "below_conduction_edge_in_hse06_ev": 2.08}, {"from_charge": "0", "to_charge": "+1", "above_valence_edge_in_hse06_ev": 0.27, "below_conduction_edge_in_hse06_ev": 3.84}], "u_by_charge_in_hse06_ev": {"+2": 0.98, "+1": 0.23}, "states_in_hse06": [{"charge": "+3", "unpaired_electrons": 1, "carriers": "on or beside the defect", "formation_energy_in_r2scan_ev": 2.61, "correction_included_in_hse06_ev": 2.78, "bonds_of_the_added_Pt": "N at 2.02, N at 2.07, N at 2.09, N at 2.10, N at 2.47 Å", "atoms_with_most_spin": [{"atom": "Pt113", "spin": 0.49}, {"atom": "N36", "spin": 0.29, "from_the_added_atom_angstrom": 2.5, "bonds": "Si at 1.76, Si at 1.91, Si at 1.99, Pt at 2.47 Å"}], "unpaired_electrons_tried_in_either_method": [1, 3], "starts": {"HSE06": 2, "r²SCAN": 22}, "largest_force_ev_per_angstrom": 0.024, "relaxed_positions_of_atoms_that_moved_over_0.15_angstrom": {"N1": [6.3, 2.39, 5.64], "N3": [-0.15, 9.92, 6.15], "N4": [9.17, 1.21, 1.8], "N14": [2.93, 8.4, 3.01], "N17": [0.75, 7.42, 6.32], "N21": [3.06, 10.28, 1.23], "N26": [0.26, 0.3, 3.78], "N29": [4.85, 4.81, 5.94], "N30": [10.75, 2.89, 3.32], "N31": [7.02, 5.41, 3.72], "N36": [1.91, 5.52, 4.79], "N43": [3.35, 7.65, 6.01], "N44": [8.68, 3.64, 4.39], "N53": [7.57, 5.54, 6.52], "N57": [9.72, 5.88, 4.98], "N64": [9.25, 1.5, 5.61], "Si70": [2.06, 8.93, 1.62], "Si82": [-0.09, 0.54, 5.5], "Si86": [4.54, 7.9, 3.31], "Si92": [7.64, 1.35, 6.14], "Si96": [10.02, 2.9, 5.0], "Si100": [8.16, 5.1, 4.98], "Si102": [5.44, 4.93, 4.04], "Si103": [8.78, 2.79, 2.78], "Si104": [2.13, 7.74, 7.35], "Si107": [3.53, 6.03, 5.25], "Pt113": [1.81, 7.99, 4.64]}}, {"charge": "+2", "unpaired_electrons": 0, "carriers": "on or beside the defect", "lowest_of_the_charges_tried_at_fermi_levels": "below 0.84 eV", "formation_energy_in_r2scan_ev": 2.08, "correction_included_in_hse06_ev": 1.45, "bonds_of_the_added_Pt": "N at 2.03, N at 2.07, N at 2.08, N at 2.11 Å", "other_minima": [{"uncorrected_energy_over_this_in_hse06_ev": 0.18, "unpaired_electrons": 0}, {"uncorrected_energy_over_this_in_hse06_ev": 0.8, "unpaired_electrons": 2, "carriers": "some trapped elsewhere in the film"}], "unpaired_electrons_tried_in_either_method": [0, 2], "starts": {"HSE06": 3, "r²SCAN": 21}, "largest_force_ev_per_angstrom": 0.03, "relaxed_positions_of_atoms_that_moved_over_0.15_angstrom": {"N1": [6.28, 2.37, 5.64], "N3": [-0.15, 9.92, 6.16], "N4": [9.16, 1.19, 1.8], "N6": [0.49, 3.72, 6.03], "N7": [0.71, 5.96, 2.34], "N14": [2.93, 8.45, 3.02], "N17": [0.74, 7.38, 6.3], "N21": [3.05, 10.29, 1.21], "N29": [4.87, 4.82, 5.93], "N30": [10.72, 2.87, 3.34], "N31": [7.01, 5.43, 3.72], "N36": [1.96, 5.28, 4.81], "N43": [3.33, 7.64, 5.98], "N44": [8.63, 3.61, 4.41], "N53": [7.58, 5.55, 6.52], "N57": [9.73, 5.85, 4.95], "N64": [9.21, 1.45, 5.59], "Si70": [2.06, 8.94, 1.63], "Si76": [1.48, 4.64, 3.15], "Si82": [-0.1, 0.53, 5.5], "Si86": [4.52, 7.91, 3.31], "Si92": [7.61, 1.33, 6.14], "Si96": [9.97, 2.87, 5.02], "Si100": [8.16, 5.1, 4.98], "Si102": [5.43, 4.94, 4.06], "Si103": [8.78, 2.79, 2.79], "Si104": [2.12, 7.72, 7.32], "Si107": [3.45, 6.03, 5.18], "Pt113": [1.76, 8.06, 4.64]}}, {"charge": "+1", "unpaired_electrons": 1, "carriers": "on or beside the defect", "lowest_of_the_charges_tried_at_fermi_levels": "above 0.84 eV and below 1.07 eV", "formation_energy_in_r2scan_ev": 2.06, "correction_included_in_hse06_ev": 0.57, "bonds_of_the_added_Pt": "N at 1.99, N at 2.22, N at 2.23, Si at 2.23, N at 2.36 Å", "atoms_with_most_spin": [{"atom": "Pt113", "spin": 0.51}, {"atom": "N9", "spin": 0.17, "from_the_added_atom_angstrom": 2.4, "bonds": "Si at 1.74, Si at 1.74, Si at 1.74, Pt at 2.36 Å"}], "other_minima": [{"uncorrected_energy_over_this_in_hse06_ev": 0.37, "unpaired_electrons": 1}, {"uncorrected_energy_over_this_in_hse06_ev": 1.35, "unpaired_electrons": 1}], "unpaired_electrons_tried_in_either_method": [1, 3], "starts": {"HSE06": 4, "r²SCAN": 14}, "largest_force_ev_per_angstrom": 0.006, "relaxed_positions_of_atoms_that_moved_over_0.15_angstrom": {"N5": [2.8, 4.26, 2.06], "N7": [0.71, 6.1, 2.24], "N14": [3.14, 8.02, 3.45], "N21": [2.97, 10.29, 1.14], "N30": [10.31, 2.65, 3.38], "N36": [1.94, 5.63, 4.7], "N37": [7.99, 8.76, 0.42], "N43": [3.37, 7.8, 6.13], "N60": [4.6, 6.23, 4.03], "N63": [-0.14, 9.23, 1.38], "Si68": [9.77, 9.47, 3.03], "Si70": [1.68, 9.12, 1.44], "Si72": [2.72, 0.9, 0.51], "Si76": [1.81, 5.16, 3.08], "Si86": [4.83, 7.83, 3.47], "Si98": [9.27, 7.77, 0.94], "Si107": [3.13, 6.85, 4.72], "Pt113": [1.81, 9.49, 3.64]}}, {"charge": "0", "unpaired_electrons": 0, "carriers": "on or beside the defect", "lowest_of_the_charges_tried_at_fermi_levels": "above 1.07 eV and below 2.81 eV", "formation_energy_in_r2scan_ev": 2.53, "bonds_of_the_added_Pt": "N at 1.99, Si at 2.21, N at 2.21, N at 2.22 Å", "other_minima": [{"uncorrected_energy_over_this_in_hse06_ev": 0.15, "unpaired_electrons": 0}], "unpaired_electrons_tried_in_either_method": [0, 2], "starts": {"HSE06": 3, "r²SCAN": 14}, "largest_force_ev_per_angstrom": 0.022, "relaxed_positions_of_atoms_that_moved_over_0.15_angstrom": {"N5": [2.8, 4.28, 2.06], "N9": [10.16, 8.06, 4.01], "N10": [5.53, 8.87, 4.69], "N14": [3.19, 8.09, 3.46], "N15": [2.92, 10.43, 5.45], "N21": [3.01, 10.28, 1.02], "N30": [10.31, 2.65, 3.38], "N36": [1.93, 5.66, 4.69], "N37": [7.99, 8.75, 0.43], "N43": [3.36, 7.8, 6.14], "N60": [4.58, 6.24, 4.03], "N63": [-0.13, 9.21, 1.39], "Si70": [1.71, 9.14, 1.47], "Si72": [2.73, 0.9, 0.48], "Si76": [1.8, 5.17, 3.08], "Si86": [4.86, 7.84, 3.49], "Si98": [9.27, 7.76, 0.95], "Si107": [3.12, 6.9, 4.7], "Pt113": [1.96, 9.65, 3.6]}}, {"charge": "−1", "unpaired_electrons": 1, "carriers": "some trapped elsewhere in the film", "lowest_of_the_charges_tried_at_fermi_levels": "above 2.81 eV", "formation_energy_in_r2scan_ev": 5.09, "correction_included_in_hse06_ev": -0.15, "bonds_of_the_added_Pt": "N at 1.99, N at 2.20, Si at 2.21, N at 2.22 Å", "atoms_with_most_spin": [{"atom": "Si76", "spin": 0.58, "from_the_added_atom_angstrom": 4.8, "bonds": "N at 1.75, N at 1.76, N at 1.78 Å"}], "other_minima": [{"uncorrected_energy_over_this_in_hse06_ev": 0.55, "unpaired_electrons": 1, "carriers": "on or beside the defect"}], "unpaired_electrons_tried_in_either_method": [1], "starts": {"HSE06": 3, "r²SCAN": 24}, "largest_force_ev_per_angstrom": 0.011, "relaxed_positions_of_atoms_that_moved_over_0.15_angstrom": {"N4": [8.97, 1.01, 1.61], "N5": [2.85, 4.31, 2.05], "N7": [0.71, 6.09, 2.26], "N9": [10.15, 8.05, 4.01], "N10": [5.55, 8.87, 4.69], "N14": [3.21, 8.13, 3.45], "N15": [2.92, 10.44, 5.45], "N21": [3.0, 10.28, 1.02], "N30": [10.22, 2.54, 3.39], "N36": [1.93, 5.71, 4.72], "N43": [3.36, 7.82, 6.12], "N60": [4.59, 6.25, 4.04], "N63": [-0.13, 9.21, 1.39], "Si70": [1.71, 9.13, 1.48], "Si72": [2.72, 0.9, 0.48], "Si76": [1.62, 4.9, 3.17], "Si86": [4.87, 7.84, 3.49], "Si103": [8.77, 2.49, 2.52], "Si107": [3.1, 6.91, 4.67], "Pt113": [1.96, 9.66, 3.61]}}]}